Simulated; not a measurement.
{"formula": "UCl3·6H2O", "space_group": "P2/c", "property": "refractive index and optical absorption", "method": {"name": "r²SCAN+rVV10 by independent particles, moved to HSE06's gap, without excitons, local fields, phonons or spin–orbit coupling", "program": "dft", "known_error": "We have no test on magnets, and in our tests on 54 other crystals with direct gaps over 1.2 eV, it missed the refractive index measured below the gap by 3% on average."}, "notes": ["In a magnet one shift for all transitions is crude, and those within an ion's own shell, which colour many such crystals, are missing. With uranium, spin–orbit coupling could lower the edge by anything from almost nothing to about 1.2 eV, and no value from this spectrum is corrected for that. If p, d or f levels of uranium form a band edge, spin–orbit coupling mixes them, which can brighten a weak or forbidden transition, though not one that parity forbids, and can shrink the spread between polarisations. r²SCAN+rVV10 misplaces the f levels of uranium, so the transitions from or to them are unreliable.", "Spin–orbit coupling, which is left out, splits a partly filled f shell, and may change the gap and this spectrum markedly.", "The onsets share the error of HSE06's gap. We have no test on such magnets, and in our tests on four magnetic dioxides of actinides HSE06 missed the measured gap by 0.3 eV on average.", "The remaining notes are on the crystal's structure and ground state.", "A partly filled 5f shell has several states in r²SCAN, and a calculation can end in one that is up to 0.1 eV per atom above the lowest, with another gap and another ranking of the magnetic orders.", "The ground state's moments on uranium are the spins alone, without the orbital moments that spin–orbit coupling brings. The real moments on uranium, and their order, may be quite different, or they may vanish.", "r²SCAN puts the filled 5f levels of uranium too high and the empty ones too low, so the real gap may be much wider than r²SCAN's, as it was by 1.5 to 2 eV in our tests of three dioxides.", "With spin–orbit coupling a gap in r²SCAN+rVV10 is usually too narrow, so it needn't be nearer the real one than the gap without.", "r²SCAN+rVV10 can choose the wrong magnetic order, or give one to a crystal that really has none."], "caution": "The crystal's structure or ground state is in some doubt; see the notes after the results.", "values": {"refractive_index_at_long_wavelengths": 1.61, "electronic_permittivity": 2.61, "refractive_index_at_589_nm": 1.64, "refractive_index_at_589_nm_by_polarisation": {"along c": 1.62, "perpendicular to the bc plane": 1.65, "along b": 1.65}, "birefringence_at_long_wavelengths": 0.024, "birefringence_at_589_nm": 0.034, "abbe_number": 29, "onset_of_direct_absorption_at_1_per_μm_eV": 3.01, "onset_above_band_gap_eV": 0.2, "onset_of_direct_absorption_at_10_per_μm_eV": 3.82, "direct_absorption_at_589_nm_per_μm": 0, "efficiency_of_an_ideal_solar_cell_0.5_μm_thick_by_direct_absorption_percent": 2.8}, "structure": {"cell": {"a": 7.989, "b": 6.53, "c": 12.103, "beta": 127.49}, "sites": [["U", "2e", 0, 0.1484, 0.25], ["O", "4g", 0.0592, 0.4264, 0.1396], ["O", "4g", 0.2715, 0.0455, 0.2187], ["O", "4g", 0.3391, 0.3052, 0.4438], ["H", "4g", 0.0271, 0.4488, 0.8918], ["H", "4g", 0.2004, 0.4723, 0.1755], ["H", "4g", 0.2594, 0.091, 0.1369], ["H", "4g", 0.337, 0.0893, 0.7413], ["H", "4g", 0.378, 0.3442, 0.5347], ["H", "4g", 0.4719, 0.2634, 0.4626], ["Cl", "2f", 0.5, 0.62, 0.25], ["Cl", "4g", 0.2094, 0.1804, 0.9479]], "relaxed_in": "r²SCAN+rVV10", "starting_structure": "a calculated one from the Materials Project"}, "ground_state": {"method": "r²SCAN+rVV10", "program": "dft", "energy_above_hull_meV_per_atom": 3, "magnetic_order": "ferromagnetic", "kind_of_order_is_decided_in_this_method": false}, "notes_on_the_results": {"notes": ["Every transition is moved up by 1.33 eV, which makes the least direct gap 2.82 eV, as in HSE06. That is also its band gap, to within 0.02 eV.", "The transition across r²SCAN+rVV10's least direct gap, at Γ, is weak: its Kane energy 2|p|²/m is 0.04 eV, as a mean over polarisations. That is summed over the 6 transitions within about 0.03 eV of the lowest. No transition at that point up to 3.0 eV higher has a mean Kane energy of 1 eV.", "Some polarisation reaches 1 per μm at 3.00 eV, and each has done so by 4.61 eV. But they don't all reach it at once until 5.01 eV.", "Up to 10 eV, the mean ε₂, smoothed by 0.1 eV, has peaks of 0.20 at 3.1 eV, 0.51 at 3.8 eV and 0.36 at 5.4 eV.", "Sunlight (AM1.5G) offers 3.0 mA/cm² above the band gap of 2.81 eV, of which a film 500 nm thick on a mirror, with no reflection at its front, absorbs 1.2. With only the radiative loss of a perfect absorber with that gap, a film's efficiency would be 2.8%.", "The remaining notes are on the crystal's structure and ground state.", "The magnetic order is undecided, since the lowest states are too close to rank with confidence."]}, "run_times": {"this_property": ["HSE06 single point with band energies (44 atoms, 18 k-points, bands at 9 k-points, spin-polarised): 14 min on 16 vCPUs (AMD EPYC).", "HSE06 single point with band energies (44 atoms, 18 k-points, bands at 9 k-points, spin-polarised): 8.5 min on 32 vCPUs (AMD EPYC).", "PBEsol+U single point, 2 runs (44 atoms, 8 k-points, spin-polarised): 22 to 43 s each on 4 vCPUs (AMD EPYC).", "PBEsol+U search for the lowest filling of the orbitals (44 atoms, 8 k-points, spin-polarised, light settings): 2.3 min on 4 vCPUs (AMD EPYC).", "r²SCAN+rVV10 single point with independent-particle optics, 2 runs (44 atoms, 80 k-points, spin-polarised): 2.4 min (1 k-point for the optics, 78 empty bands) and 23 min (139 empty bands, k·p interpolation between the k-points) on 16 vCPUs (AMD EPYC).", "Together these used 15 vCPU-hours."]}}